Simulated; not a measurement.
{"formula": "Os(NH3)4(NO)Cl3", "space_group": "I4mm", "property": "refractive index and optical absorption", "method": {"name": "r²SCAN+rVV10 by independent particles, moved to HSE06's gap, without excitons, local fields, phonons or spin–orbit coupling", "program": "dft", "known_error": "In our tests on three crystals of molecules or rare-gas atoms the refractive index was 6 to 9% too high, partly because their relaxed cells are denser than the measured ones."}, "notes": ["If p, d or f levels of Os form a band edge, spin–orbit coupling mixes them, which can brighten a weak or forbidden transition, though not one that parity forbids, and can shrink the spread between polarisations.", "If this gap lies between the filled and the empty d levels of Os, excitations within that shell can absorb light far below it.", "The onsets rest on HSE06's gap, which is too narrow in such crystals, and leave out excitons, which lower a real edge and so take back much of that error, or reverse it. In our two tests, that gap lay 0.3 and 0.4 eV above the measured edge of absorption.", "The remaining notes are on the crystal's structure and ground state.", "In a crystal of molecules, the gap in r²SCAN+rVV10 was typically 35 to 45% narrower than by G₀W₀ in our tests.", "With spin–orbit coupling a gap in r²SCAN+rVV10 is usually too narrow, so it needn't be nearer the real one than the gap without."], "caution": "Some of these results are doubtful; see the notes after them.", "structure": {"cell": {"a": 7.341, "c": 8.322}, "sites": [["Os", "2a", 0, 0, 0.0154], ["O", "2a", 0, 0, 0.3632], ["N", "2a", 0, 0, 0.2233], ["N", "8c", 0.2038, 0.2038, 0.0018], ["H", "8c", 0.2318, 0.2318, 0.8847], ["H", "16e", 0.1621, 0.3218, 0.0566], ["Cl", "2a", 0, 0, 0.7347], ["Cl", "4b", 0, 0.5, 0.2409]], "relaxed_in": "r²SCAN+rVV10", "starting_structure": "a measured one from the Crystallography Open Database"}, "values": {"refractive_index_at_long_wavelengths": 1.85, "electronic_permittivity": 3.42, "refractive_index_at_589_nm": 1.9, "refractive_index_at_589_nm_by_polarisation": {"across c": 1.71, "along c": 2.22}, "birefringence_at_long_wavelengths": 0.439, "birefringence_at_589_nm": 0.511, "abbe_number": 24, "onset_of_direct_absorption_at_1_per_μm_eV": 4.37, "onset_above_band_gap_eV": 0.46, "onset_of_direct_absorption_at_10_per_μm_eV": 4.5, "direct_absorption_at_589_nm_per_μm": 0, "efficiency_of_an_ideal_solar_cell_0.5_μm_thick_by_direct_absorption_percent": 0.0}, "ground_state": {"method": "r²SCAN+rVV10", "program": "dft", "energy_above_hull_meV_per_atom": 63, "magnetic_order": "none"}, "notes_on_the_results": {"notes": ["Every transition is moved up by 1.15 eV, which makes the least direct gap 3.91 eV, as in HSE06. That is also its band gap.", "The transition across r²SCAN+rVV10's least direct gap, at Γ, is forbidden or nearly so: its Kane energy 2|p|²/m is under 0.01 eV. The first transition at that point whose mean Kane energy is 1 eV or more lies 1.52 eV higher.", "Direct absorption that is under 1 per μm, but can still matter in a thick piece, begins at the least direct gap of 3.91 eV.", "Some polarisation reaches 1 per μm at 4.36 eV, and at 4.60 eV all of them do, a spread of 0.24 eV. By axis, it is first reached at 4.60 eV across c and 4.36 eV along c.", "Up to 11 eV, the mean ε₂, smoothed by 0.1 eV, has 5 peaks, of which the lowest in energy and the most prominent are 2.4 at 4.7 eV, 7.4 at 5.6 eV, 1.3 at 6.4 eV and 7.0 at 9.8 eV.", "Spin–orbit coupling, which is left out, narrows the least direct gap by 0.14 eV, and may move the onsets by as much."]}, "run_times": {"this_property": ["HSE06 single point with band energies (22 atoms, 45 k-points, bands at 5 k-points): 16 s on 16 vCPUs (AMD EPYC).", "r²SCAN+rVV10 single point with independent-particle optics (22 atoms, 72 k-points, 36-point k-mesh for the optics, 100 bands, k·p interpolation between the k-points): 65 s on 4 vCPUs (Intel Xeon).", "r²SCAN+rVV10 single point with independent-particle optics (22 atoms, 72 k-points, 1 k-point for the optics, 37 empty bands): 49 s on 4 vCPUs (Intel Xeon).", "Together these used 12 vCPU-minutes."]}}